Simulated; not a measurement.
{"formula": "YMn6Sn4Ge2", "space_group": "P6/mmm", "property": "Bader charges", "method": {"name": "r²SCAN, with Bader's analysis of the density", "program": "our DFT code", "known_error": "In our tests on over 100 crystals, our DFT code's and VASP's mean charges of an element differed by 0.01 e in the median, and by about 0.3 e at most, in perchlorates, where our DFT code's match a calculation with all the electrons."}, "notes": ["Sites are numbered by element in the order of the structure's list, and are given only where an element's atoms differ by 0.05 e or more.", "A Bader charge is not an oxidation state: in a salt it's usually smaller, and in an alloy it also counts how the atoms share the space.", "Our own script averages the atoms' charges, and gives any maximum of the density on a bond between two like atoms of a non-metal or metalloid to those atoms.", "Electrons between the atoms, as in an electride, count as an atom's unless the density has a maximum there.", "The values leave out spin–orbit coupling.", "The remaining notes are on the crystal's structure and ground state.", "r²SCAN puts grey tin, the reference for Sn, about 0.1 eV per atom too far below white tin, the metal (against the real difference in Mehl et al., arXiv:2010.07168). So a metal's formation energy can be about 0.1 eV too high for each Sn atom, as our fit to measured intermetallics also finds, with a wide scatter. That changes its energy above the hull only where elemental Sn is a competing phase.", "r²SCAN can give a metal moments that are too large, or that the real one lacks, and can choose the wrong order.", "r²SCAN's large moments on Mn made several metals' volumes over 5% too large in our tests."], "caution": "The crystal's structure or ground state is in some doubt; see the notes after the results.", "structure": {"cell": {"a": 5.525, "c": 8.8}, "sites": [["Y", "1a", 0, 0, 0], ["Mn", "6i", 0.5, 0, 0.2307], ["Sn", "2d", "1/3", "2/3", 0.5], ["Sn", "2e", 0, 0, 0.3377], ["Ge", "2c", "1/3", "2/3", 0]], "relaxed_in": "r²SCAN", "starting_structure": "a calculated one from the Materials Project"}, "values": {"mean_charges_e": {"Y": 1.64, "Mn": 0.29, "Sn": -0.34, "Ge": -1.0}, "charges_of_unlike_sites_e": {"Sn1": -0.24, "Sn2": -0.44}, "mean_basin_volumes_Å3": {"Y": 15.4, "Mn": 13.7, "Sn": 23.4, "Ge": 20.8}}, "ground_state": {"method": "r²SCAN", "program": "our DFT code", "energy_above_hull_meV_per_atom": 11, "magnetic_order": "antiferromagnetic"}, "notes_on_the_results": {"notes": ["The remaining notes are on the crystal's structure and ground state.", "In its magnetic order, a distortion strains the crystal by up to 0.6% and shifts atoms by up to 0.05 Å, which is averaged out in the structure that is given."]}, "run_times": {"this_property": ["Our DFT code, r²SCAN single point with Bader charges (26 atoms, 300 k-points, spin-polarised): 3.1 min on 16 vCPUs (AMD EPYC)."]}}